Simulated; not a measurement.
{"property": "hyperfine couplings of a paramagnetic defect, as ESR and ENDOR would see them", "host": "rutile TiO₂", "formula": "TiO2", "defect": "a vacancy of Ti", "symbol": "v_Ti", "charge": -3, "spin_S": "1/2", "method": "Every coupling is calculated by DFT, and not measured, in the plane-wave PAW program VASP 6.6.1 (a patched build), with the tensors as in Szász, Hornos, Marsman and Gali (Phys. Rev. B 88, 075202). Each is under its method's name: the screened hybrid HSE06; DD-PBE0, an unscreened hybrid with a share of 1/ε∞ = 0.143 of exact exchange (with ε∞ from r²SCAN in our DFT code); the meta-GGA r²SCAN; or the GGA PBEsol. With less exact exchange a trapped carrier tends to spread further. The cell has 144 sites, on r²SCAN's lattice from our DFT code, with the Γ point alone, a cutoff of 400 eV and the PAW files O and Ti_sv. The starting structure and the spin came from an earlier search over sites, shapes and spins, in r²SCAN and HSE06 in our DFT code. HSE06 relaxed it at that spin, aiming at forces under 0.05 eV/Å. Each method was then made self-consistent at that one structure and spin, from HSE06's orbitals. The contact term includes VASP's perturbative term for the core's polarisation at O and Ti, which VASP finds with a GGA's potential in every method. The calculation is scalar-relativistic, with no spin–orbit coupling, and so has no g shift and no orbital term. It has no vibrations either. Nuclear spins, moments and abundances are from EasySpin's table, after Stone (IAEA INDC(NDS)-0658 and 0650).", "lab_check": "For nuclei other than transition-metal guests' own, the method passed its check against 73 measured couplings of 45 centres: HSE06's median error in a coupling's size was 7%, with 65 within 30%. DD-PBE0's was 7%, r²SCAN's 10% and PBEsol's 19%. HSE06's median error in 16 measured quadrupole couplings' sizes was 8%, and 58 of 71 centres had the point group of their source's model. Signs weren't checked, and many of the measured values were read from abstracts or from others' tables. Another 8 measured centres have no finished calculation.", "known_error": "In tests in HSE06 on a few centres, the largest coupling of the atom with the most spin changed by up to 7% in a cell twice as large (5 centres, in SiC, AlN, Si₃N₄ and HfO₂), by up to 3% with a higher cutoff and finer grids (9 centres), and by under 1% when relaxed further (10). In the first two of those tests, weaker couplings changed by up to 11% and 6%. All of those were at the Γ point. For five more centres in smaller cells of InGaZnO₄, In₂O₃ and ZnO, three of them at a mean-value point, the higher cutoff and finer grids changed none by over 4%. In narrower gaps the spin reaches further, and the errors are larger: for Se⁺ in Si, in PBEsol, 512 sites on a mesh changed the nearest Si's coupling by about 20%, and a weaker one by over a factor of two. Each PAW file was tested on a few small radicals or free ions, against all-electron X2C in PySCF in the same functional, with the coupling's operator by our own code. Each isotope below has VASP's error in a for the worst test with s-like spin, and for the worst with pure p or d spin, whose a comes from polarisation alone, where there was such a test. Those errors are percentages of the all-electron HSE06 value, and a positive one lies on the side away from zero. With p or d spin, much of r²SCAN's and PBEsol's difference from HSE06 in a is this error in the core's treatment, so b and the atoms' spins compare the functionals more fairly. The field gradients weren't tested in that way. Quadrupole couplings of B, Zn, Ga, Ge and In may be somewhat off. Searching 61 defects again, with three times the random moves, found a lower state at 7 of their 183 stable charges (4%).", "definitions": "Couplings are for H = S·A·I, with the state's whole spin S, and include the sign of the isotope's magnetic moment. The isotropic part a is the contact term. The axial part b is half of the dipolar principal value of largest size, so an axial tensor has a + 2b along its axis and a − b across it. At g = 2, 28.0 MHz splits a line by 1 mT. Vzz is the electric field gradient's principal value of largest size, and η is |Vxx − Vyy|/|Vzz|. In the methods other than HSE06, b and Vzz are from the principal values whose axes lie nearest to HSE06's. An atom's spin is the net spin, in electrons, of all the space that is nearer to it than to any other atom, so a vacancy's is shared among its neighbours. The parts by angular momentum are those within its PAW sphere, which misses much of a diffuse orbital and can take in some of a neighbour's. Places are in Å from the defect's middle. They and the axes are in the Cartesian frame of the primitive cell below. A small v is a vacancy.", "notes": ["In the search this charge was never the lowest, at any Fermi level in the gap, so it would be seen only out of equilibrium, as after light or irradiation."], "structure_in_HSE06": {"in_words": "A 6-fold site of Ti is empty.", "atoms_as_element_x_y_z_spin": ["O 1.48 1.46 -0.01 0.00", "O -1.48 -1.47 0.00 0.00", "O -0.97 0.97 1.64 0.00", "O 0.96 -0.97 1.65 0.00", "O -0.97 0.98 -1.65 0.02", "O 0.91 -1.10 -1.72 0.87"]}, "spin_on_all_atoms_by_element": {"HSE06": {"O": 1.07, "Ti": -0.07}, "DD-PBE0": {"O": 1.07, "Ti": -0.07}, "r²SCAN": {"O": 1.08, "Ti": -0.08}, "PBEsol": {"O": 1.09, "Ti": -0.09}}, "isotopes": {"¹⁷O": {"I": "5/2", "γ/2π_MHz/T": -5.774, "Q_barn": -0.0256, "natural_abundance_percent": 0.038, "tests_on_radicals": {"with s-like spin": {"all_electron_a_in_HSE06_MHz": -275, "VASP's_error_percent": {"HSE06": 3, "r²SCAN": 15, "PBEsol": 6}}, "with pure p spin": {"all_electron_a_in_HSE06_MHz": -58.8, "VASP's_error_percent": {"HSE06": 5, "r²SCAN": 69, "PBEsol": 19}}, "VASP's_error_in_b_in_HSE06_percent": 2}}, "⁴⁷Ti": {"I": "5/2", "γ/2π_MHz/T": -2.404, "Q_barn": 0.302, "natural_abundance_percent": 7.44, "tests_on_radicals": {"with pure d spin": {"all_electron_a_in_HSE06_MHz": 54.8, "VASP's_error_percent": {"HSE06": 21, "r²SCAN": -7}}, "with s-like spin": {"all_electron_a_in_HSE06_MHz": -40.1, "VASP's_error_percent": {"HSE06": -18, "r²SCAN": 28, "PBEsol": -20}}, "VASP's_error_in_b_in_HSE06_percent": 6}}}, "about_the_shells": "No symmetry was imposed on the runs. The approximate point group has those of the crystal's operations that keep the nearby atoms within 0.07 Å (0.2 Å in a flexible network, if its bonds match), and the main spins and their couplings within 15%, in HSE06 or on a mesh if one was run. Spins and tensors are averaged over it, since the supercell and its k-point often have less symmetry than the defect. Where they split like nuclei by more than that, the group found is too low. A shell is the nuclei of one element that lie about as far from the defect's middle and whose principal values match within about 5% of the largest, by symmetry or by chance. Its values are their mean, and its place, neighbours and axis are those of one of them. Only the defect's own atoms, those with the most spin and the most strongly coupled are given, and none that lies nearly as close to the defect's image in the next cell. The values are for one frozen structure, whose spin can be gathered on fewer atoms than ESR finds. A real centre that hops or tunnels between like distortions shows their average, and one on another of the host's sites may differ.", "approximate_point_group": "C1", "shells": [{"nucleus": "¹⁷O", "count": 1, "role": "the one with the most spin in HSE06", "place_Å": "0.91 -1.10 -1.72", "neighbours": "2 Ti at 1.98 to 1.99 Å", "spin_on_each_atom": {"HSE06": 0.869, "DD-PBE0": 0.813, "r²SCAN": 0.807, "PBEsol": 0.619}, "spin_in_its_sphere_in_HSE06": {"s": 0.012, "p": 0.696}, "isotropic_a_MHz": {"HSE06": -44.3, "DD-PBE0": -34.4, "r²SCAN": -91.0, "PBEsol": -19.7}, "core's_part_of_a_in_HSE06_MHz": 110, "axial_b_MHz": {"HSE06": -127, "DD-PBE0": -119, "r²SCAN": -119, "PBEsol": -87.8}, "principal_values_in_HSE06_MHz": [-298, 83.3, 81.4], "axis_of_b_in_HSE06": "0.21 0.71 0.68", "quadrupole_coupling_eQVzz/h_MHz": {"HSE06": -14.5, "DD-PBE0": -13.4, "r²SCAN": -13.2, "PBEsol": -9.24}, "η_in_HSE06": 0.37}, {"nucleus": "¹⁷O", "count": 1, "place_Å": "1.39 -3.17 -2.95", "from_the_nearest_atom_with_the_most_spin_Å": 2.45, "neighbours": "3 Ti at 1.94 to 2.00 Å", "spin_on_each_atom": {"HSE06": 0.106, "DD-PBE0": 0.133, "r²SCAN": 0.131, "PBEsol": 0.159}, "spin_in_its_sphere_in_HSE06": {"s": 0.004, "p": 0.094}, "isotropic_a_MHz": {"HSE06": -23.2, "DD-PBE0": -21.0, "r²SCAN": -29.0, "PBEsol": -16.1}, "core's_part_of_a_in_HSE06_MHz": 15.5, "axial_b_MHz": {"HSE06": -18.1, "DD-PBE0": -22.1, "r²SCAN": -21.9, "PBEsol": -25.0}, "principal_values_in_HSE06_MHz": [-59.5, -5.22, -4.96], "axis_of_b_in_HSE06": "-0.43 0.83 0.36", "quadrupole_coupling_eQVzz/h_MHz": {"HSE06": 1.64, "DD-PBE0": 1.6, "r²SCAN": 1.5, "PBEsol": 1.58}, "η_in_HSE06": 0.86}, {"nucleus": "¹⁷O", "count": 1, "place_Å": "-1.41 -1.41 -2.97", "from_the_nearest_atom_with_the_most_spin_Å": 2.66, "neighbours": "3 Ti at 1.93 to 2.01 Å", "spin_on_each_atom": {"HSE06": 0.019, "DD-PBE0": 0.024, "r²SCAN": 0.026, "PBEsol": 0.038}, "spin_in_its_sphere_in_HSE06": {"s": 0.001, "p": 0.017}, "isotropic_a_MHz": {"HSE06": -4.71, "DD-PBE0": -4.45, "r²SCAN": -6.03, "PBEsol": -4.27}, "core's_part_of_a_in_HSE06_MHz": 2.85, "axial_b_MHz": {"HSE06": -3.6, "DD-PBE0": -4.35, "r²SCAN": -4.63, "PBEsol": -6.28}, "principal_values_in_HSE06_MHz": [-11.9, -1.27, -0.93], "axis_of_b_in_HSE06": "0.91 -0.23 0.34", "quadrupole_coupling_eQVzz/h_MHz": {"HSE06": 1.62, "DD-PBE0": 1.33, "r²SCAN": 1.23, "PBEsol": 0.79}, "η_in_HSE06": 0.93}, {"nucleus": "¹⁷O", "count": 1, "place_Å": "3.16 -1.39 -0.03", "from_the_nearest_atom_with_the_most_spin_Å": 2.83, "neighbours": "3 Ti at 1.89 to 2.06 Å", "spin_on_each_atom": {"HSE06": 0.021, "DD-PBE0": 0.024, "r²SCAN": 0.026, "PBEsol": 0.033}, "spin_in_its_sphere_in_HSE06": {"s": 0.001, "p": 0.019}, "isotropic_a_MHz": {"HSE06": -4.03, "DD-PBE0": -3.49, "r²SCAN": -5.05, "PBEsol": -2.8}, "core's_part_of_a_in_HSE06_MHz": 3.15, "axial_b_MHz": {"HSE06": -3.92, "DD-PBE0": -4.39, "r²SCAN": -4.66, "PBEsol": -5.36}, "principal_values_in_HSE06_MHz": [-11.9, -0.17, -0.06], "axis_of_b_in_HSE06": "0.81 -0.39 0.43", "quadrupole_coupling_eQVzz/h_MHz": {"HSE06": 1.79, "DD-PBE0": 1.62, "r²SCAN": 1.51, "PBEsol": 1.3}, "η_in_HSE06": 0.76}, {"nucleus": "¹⁷O", "count": 1, "place_Å": "-0.97 0.98 -1.65", "from_the_nearest_atom_with_the_most_spin_Å": 2.8, "neighbours": "2 Ti at 1.75 to 1.85 Å", "spin_on_each_atom": {"HSE06": 0.021, "DD-PBE0": 0.026, "r²SCAN": 0.027, "PBEsol": 0.028}, "spin_in_its_sphere_in_HSE06": {"s": 0.001, "p": 0.02}, "isotropic_a_MHz": {"HSE06": -4.11, "DD-PBE0": -3.85, "r²SCAN": -5.57, "PBEsol": -2.86}, "core's_part_of_a_in_HSE06_MHz": 3.21, "axial_b_MHz": {"HSE06": -3.46, "DD-PBE0": -4.08, "r²SCAN": -4.28, "PBEsol": -4.28}, "principal_values_in_HSE06_MHz": [-11.0, -0.76, -0.53], "axis_of_b_in_HSE06": "0.51 -0.49 0.70", "quadrupole_coupling_eQVzz/h_MHz": {"HSE06": -0.82, "DD-PBE0": -0.81, "r²SCAN": -0.79, "PBEsol": -0.75}, "η_in_HSE06": 0.13}, {"nucleus": "⁴⁷Ti", "count": 1, "place_Å": "-0.10 0.11 -2.90", "from_the_nearest_atom_with_the_most_spin_Å": 1.98, "neighbours": "6 O at 1.75 to 2.14 Å", "spin_on_each_atom": {"HSE06": -0.024, "DD-PBE0": -0.025, "r²SCAN": -0.029, "PBEsol": -0.024}, "spin_in_its_sphere_in_HSE06": {"s": -0.002, "p": -0.003, "d": -0.025}, "isotropic_a_MHz": {"HSE06": 4.35, "DD-PBE0": 3.73, "r²SCAN": 6.4, "PBEsol": 2.81}, "core's_part_of_a_in_HSE06_MHz": -1.44, "axial_b_MHz": {"HSE06": 0.22, "DD-PBE0": 0.2, "r²SCAN": 0.26, "PBEsol": 0.15}, "principal_values_in_HSE06_MHz": [4.79, 4.31, 3.94], "quadrupole_coupling_eQVzz/h_MHz": {"HSE06": 20.3, "DD-PBE0": 20.9, "r²SCAN": 20.5, "PBEsol": 23.3}, "η_in_HSE06": 0.93}, {"nucleus": "⁴⁷Ti", "count": 1, "place_Å": "2.39 -2.40 -1.42", "from_the_nearest_atom_with_the_most_spin_Å": 1.99, "neighbours": "6 O at 1.87 to 2.03 Å", "spin_on_each_atom": {"HSE06": -0.031, "DD-PBE0": -0.032, "r²SCAN": -0.033, "PBEsol": -0.03}, "spin_in_its_sphere_in_HSE06": {"s": -0.002, "p": -0.003, "d": -0.031}, "isotropic_a_MHz": {"HSE06": 3.72, "DD-PBE0": 3.23, "r²SCAN": 5.63, "PBEsol": 2.48}, "core's_part_of_a_in_HSE06_MHz": -1.68, "axial_b_MHz": {"HSE06": -0.19, "DD-PBE0": -0.18, "r²SCAN": -0.23, "PBEsol": -0.13}, "principal_values_in_HSE06_MHz": [4.08, 3.75, 3.33], "quadrupole_coupling_eQVzz/h_MHz": {"HSE06": 19.2, "DD-PBE0": 19.4, "r²SCAN": 19.6, "PBEsol": 20.3}, "η_in_HSE06": 0.25}, {"nucleus": "⁴⁷Ti", "count": 1, "place_Å": "2.21 -2.22 -4.42", "from_the_nearest_atom_with_the_most_spin_Å": 3.2, "neighbours": "6 O at 1.86 to 2.11 Å", "spin_on_each_atom": {"HSE06": -0.002, "DD-PBE0": -0.001, "r²SCAN": -0.002, "PBEsol": -0.002}, "spin_in_its_sphere_in_HSE06": {"d": -0.001}, "isotropic_a_MHz": {"HSE06": 0.68, "DD-PBE0": 0.79, "r²SCAN": 1.03, "PBEsol": 0.99}, "core's_part_of_a_in_HSE06_MHz": -0.08, "axial_b_MHz": {"HSE06": -0.14, "DD-PBE0": -0.15, "r²SCAN": -0.15, "PBEsol": -0.12}, "principal_values_in_HSE06_MHz": [0.9, 0.73, 0.39], "axis_of_b_in_HSE06": "-0.39 0.45 0.81", "quadrupole_coupling_eQVzz/h_MHz": {"HSE06": -14.9, "DD-PBE0": -14.2, "r²SCAN": -14.3, "PBEsol": -12.5}, "η_in_HSE06": 0.26}], "agreement_between_methods": {"about": "Each is against HSE06. The overlap is 1 − Σ|s − s′|/Σ(|s| + |s′|) over all atoms, and is 1 where their spins are the same. The counts and the mean are over the shells above that have a principal value of 5 MHz or more in HSE06, and the mean is of the changes' sizes, in the principal value whose axis lies nearest to that of HSE06's largest.", "DD-PBE0": {"overlap_of_the_atoms'_spins": 0.95, "shells_with_the_same_sign_of_a": "5 of 5", "same_strongest_shell": true, "mean_change_in_the_largest_principal_value_percent": 8}, "r²SCAN": {"overlap_of_the_atoms'_spins": 0.93, "shells_with_the_same_sign_of_a": "5 of 5", "same_strongest_shell": true, "mean_change_in_the_largest_principal_value_percent": 22}, "PBEsol": {"overlap_of_the_atoms'_spins": 0.76, "shells_with_the_same_sign_of_a": "5 of 5", "same_strongest_shell": true, "mean_change_in_the_largest_principal_value_percent": 21}}, "host_crystal": {"space_group": "P4_2/mnm", "primitive_cell_Å": ["0.0000 0.0000 2.9532", "4.5962 0.0000 0.0000", "0.0000 4.5962 0.0000"], "supercell_matrix": [[3, 0, 2], [-3, 2, 0], [-3, 0, 2]], "nearest_image_Å": 12.8}, "run_times": ["a rough start in PBEsol or PBEsol+U, an HSE06 relaxation, and the couplings in HSE06 and then in the three other methods, in VASP (143 atoms): 8,381 s on 16 vCPUs (AMD EPYC)."]}